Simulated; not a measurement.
{"formula": "La2OS2", "space_group": "P2_1/c", "property": "Bader charges", "method": {"name": "r²SCAN, with Bader's analysis of the density", "program": "our DFT code", "known_error": "In our tests on over 100 crystals, our DFT code's and VASP's mean charges of an element differed by 0.01 e in the median, and by about 0.3 e at most, in perchlorates, where our DFT code's match a calculation with all the electrons."}, "notes": ["Sites are numbered by element in the order of the structure's list, and are given only where an element's atoms differ by 0.05 e or more.", "A Bader charge is not an oxidation state: in a salt it's usually smaller, and in an alloy it also counts how the atoms share the space.", "Our own script averages the atoms' charges, and gives any maximum of the density on a bond between two like atoms of a non-metal or metalloid to those atoms.", "The remaining notes are on the crystal's structure and ground state.", "The gap in r²SCAN is typically 20 to 30% too narrow, by our tests."], "caution": "The crystal's structure or ground state is in some doubt; see the notes after the results.", "values": {"mean_charges_e": {"La": 2.0, "O": -1.36, "S": -1.33}, "charges_of_unlike_sites_e": {"La1": 2.04, "La2": 1.97}, "mean_basin_volumes_Å3": {"La": 20.3, "O": 13.7, "S": 29.8}}, "structure": {"cell": {"a": 8.712, "b": 7.338, "c": 7.202, "beta": 98.09}, "sites": [["La", "4e", 0.083, 0.1306, 0.3098], ["La", "4e", 0.3606, 0.5558, 0.2474], ["O", "4e", 0.117, 0.0876, 0.65], ["S", "4e", 0.1717, 0.6522, 0.554], ["S", "4e", 0.421, 0.2269, 0.4731]], "relaxed_in": "r²SCAN", "starting_structure": "a calculated one from the Materials Project"}, "ground_state": {"method": "r²SCAN", "program": "our DFT code", "energy_above_hull_meV_per_atom": 0, "magnetic_order": "none"}, "notes_on_the_results": {"notes": ["The remaining notes are on the crystal's structure and ground state.", "Learned potentials relaxed some other structures of this formula and put them higher, and DFT didn't calculate them, so one may still be lower."]}, "run_times": {"this_property": ["Our DFT code, r²SCAN single point with Bader charges (20 atoms, 80 k-points): 13 s on 16 vCPUs (AMD EPYC)."]}}